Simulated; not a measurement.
{"formula": "SrRh4P3", "space_group": "P4/mmm", "property": "relaxed structure and formation energy", "method": {"name": "r²SCAN", "program": "dft", "known_error": "On compounds other than oxides and halides in our tests, it missed measured formation enthalpies by 0.06 eV per atom and volumes by 1.6% on average. Its competing phases and elements may have used any of our builds. Put on one zero, their energies agreed within 0.13 meV per atom in nine of ten, but about one magnetic run in fifty ended in another state."}, "notes": ["A learned potential took the relaxation's first steps, and DFT finished it. No distortion of lower symmetry was looked for, except any that an order of spins or orbitals brings, so the crystal may be unstable against one.", "The hull is built from a list of measured and predicted phases of these elements, in the same method. Most of those were relaxed by a learned potential and then loosely by DFT, which in a few left the potential's cell as it was.", "In our tests the cohesive energies of 22 transition metals missed by 0.4 eV per atom on average, and a compound carries its elements' errors in proportion.", "The states at the Fermi level are averaged over about 0.1 eV.", "A label such as P1 counts that element's sites, in the structure's order.", "The formation energy is relative to fcc Sr (ferromagnetic in r²SCAN, unlike the real metal; the moments lower that metal by about 8 meV per Sr atom), fcc Rh and black P (measured enthalpies usually start from red P or else from white P, which lies higher).", "Our list of phases has no other structure of this formula, so none was compared."], "structure": {"cell": {"a": 3.92, "c": 8.662}, "sites": [["Sr", "1a", 0, 0, 0], ["Rh", "4i", 0, 0.5, 0.3372], ["P", "1b", 0, 0, 0.5], ["P", "2h", 0.5, 0.5, 0.1948]], "relaxed_in": "r²SCAN", "before_relaxation": {"source": "a calculated one from the Alexandria database", "space_group": "P4/mmm", "cell": {"a": 3.956, "c": 8.617}, "sites": [["Sr", "1a", 0, 0, 0], ["Rh", "4i", 0, 0.5, 0.3347], ["P", "1b", 0, 0, 0.5], ["P", "2h", 0.5, 0.5, 0.1898]]}}, "values": {"formation_energy_eV_per_atom": -0.986, "energy_above_hull_meV_per_atom": 21, "cohesive_energy_eV_per_atom": 5.2, "band_gap_eV": 0.0, "states_at_fermi_level_per_eV_per_atom": 0.31, "unenhanced_sommerfeld_coefficient_mJ_per_K2_per_mol_of_atoms": 0.74, "density_g_per_cm3": 7.39, "volume_Å3_per_atom": 16.64, "magnetic_order": "none", "dimensions_of_bonding": 3, "is_polar": false, "nearest_neighbours_Å": {"Rh–P": 2.32, "Sr–P": 3.25}, "neighbours": {"Sr": "8 P at 3.25 Å [SrP₈ cube]", "Rh": "4 P (2 at 2.32 and 2 at 2.41 Å) and 5 Rh (4 at 2.77 and 1 at 2.82 Å) [RhP₄ tetrahedron, angles 108 to 116°]", "P1": "8 Rh at 2.41 Å", "P2": "4 Rh at 2.32 Å and 4 Sr at 3.25 Å"}, "shortest_distances_of_other_pairs_Å": {"Sr–Rh": 3.52, "Sr–Sr": 3.92}, "lowest_mixture_of_other_formulas": [{"formula": "SrRh2P2", "space_group": "P3_221", "share_of_atoms": 0.625, "formation_energy_eV_per_atom": -1.105, "structure_is_by_analogy": true}, {"formula": "Rh2P", "space_group": "Fm-3m", "share_of_atoms": 0.375, "formation_energy_eV_per_atom": -0.844, "structure_is_from": "the Materials Project"}], "energy_above_that_mixture_meV_per_atom": 21}, "notes_on_the_results": {"notes": ["Through its 8 P, Sr shares faces with 4 Sr, edges with 4 Sr and 8 Rh, and corners with 16 Rh. Through its 4 P, Rh shares edges with 2 Sr and 5 Rh, and corners with 4 Sr and 10 Rh (Rh–P–Rh 109 to 180°).", "The relaxed crystal is itself among the listed phases, one from Alexandria.", "No lower state came from starting with parallel spins."]}, "run_times": {"relaxation_and_ground_state": ["The learned potential PET-MAD, first guess at the structure, which DFT may not use (8 atoms): 12 s on 4 vCPUs (AMD EPYC).", "r²SCAN single point, 5 runs (8 atoms): from 7 s (64 k-points, spin-polarised) to 15 s (648 k-points) on 4 vCPUs (Intel Xeon), summing to 56 s.", "r²SCAN relaxation (8 atoms, 294 k-points, 5 steps): 16 s on 4 vCPUs (AMD EPYC).", "r²SCAN relaxation (8 atoms, 648 k-points, 4 steps): 6 s on 16 vCPUs (AMD EPYC).", "r²SCAN single point with band energies (8 atoms, 384 k-points, bands at 164 k-points): 12 s on 4 vCPUs (Intel Xeon).", "Together these used 8.0 vCPU-minutes."]}}